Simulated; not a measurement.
{"formula": "NiIrO4", "space_group": "Cmmm", "property": "magnetocrystalline anisotropy and orbital moments", "method": {"name": "r²SCAN with spin–orbit coupling, by second variation with a local stand-in for r²SCAN's exchange–correlation kernel in the spins' response", "program": "dft", "known_error": "On 20 ferromagnetic metals in our tests, given their measured structures and orders, it had the measured easy direction for 15 and the anisotropy constant within a factor of two for 10, but another order can reverse its sign."}, "notes": ["The finest k-mesh has 2,592 points, with 78 empty bands and a smearing of 0.1 eV.", "An element's sites are numbered as they come in the structure.", "The remaining notes are on the crystal's structure and ground state.", "r²SCAN+U can choose the wrong magnetic order, or give one to a crystal that really has none."], "caution": "The crystal's structure or ground state is in some doubt; see the notes after the results.", "structure": {"cell": {"a": 6.234, "b": 6.464, "c": 3.083}, "sites": [["Ni", "2a", 0, 0, 0], ["Ir", "2c", 0.5, 0, 0.5], ["O", "4h", 0.205, 0, 0.5], ["O", "4i", 0, 0.3095, 0]], "relaxed_in": "r²SCAN+U (U = 2.4 eV on Ni)", "starting_structure": "a calculated one from the Open Quantum Materials Database"}, "values": {"anisotropy_constant_MJ_per_m3": null}, "ground_state": {"method": "r²SCAN+U", "program": "dft", "energy_above_hull_meV_per_atom": 0, "magnetic_order": "antiferromagnetic"}, "notes_on_the_results": {"notes": ["None of the figures below is given as a value, since it is an oxide or a halide that comes out as a metal, which is often false and then spoils the anisotropy.", "Spin–orbit coupling is added to the collinear state by second variation. In r²SCAN the spin moments within atomic spheres are Ni ±1.51, Ir ±0.26, O2 ±0.10, O1 ±0.05 μB. This calculation leaves out the U, so its moments and gap differ from the ground state's.", "The easiest direction comes out as b. Spins along c cost 1.34 meV per magnetic atom more, and along a, the hardest, 14.98. The barrier between the first two is K = 3.45 MJ/m³, to within about 0.55 from the k-points and their smearing.", "Orbital moments within atomic spheres, in second variation, with the spins along b and then along c, and positive where parallel to the atom's spin: Ni 0.080 and 0.102; Ir −0.022 and 0.003; O2 0.011 and 0.001; O1 −0.014 and 0.004 μB.", "In the calculated order, spins are parallel out to 3.08 Å, and opposed in all of the Ni–Ni pairs at 4.49 Å and in all at 5.45 Å. The real crystal's pattern can be another.", "The remaining notes are on the crystal's structure and ground state.", "The crystal's relaxation began in space group P2/m with 6 atoms in the primitive cell, and ended within 0.03 Å of the higher symmetry of space group Cmmm.", "The crystal comes out as a metal with its U, which suits insulators: a U favours moments, and an order of charges or orbitals that would open a gap can be missed.", "Spin–orbit coupling takes the ground state's density of states at the Fermi level from 0.26 to 0.13 per eV per atom."]}, "run_times": {"this_property": ["r²SCAN single point with force-theorem magnetic anisotropy, 2 runs (12 atoms, 324 k-points, spin-polarised): 35 s and 82 s (2,592-point k-mesh for the non-self-consistent bands) on 16 vCPUs (AMD EPYC).", "pymatgen, Ewald sums of magnetic dipoles: 1 s on 4 vCPUs (AMD EPYC).", "Together these used 31 vCPU-minutes."]}}